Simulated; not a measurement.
{"series": "Al in place of the oxide's cation, in a stack of monoclinic HfO₂(001) between TiN(111) electrodes, by its depth", "what_changes": "its depth", "about": "These values are gathered from the members' own records, and the series may have further members that aren't given here. A pair of members is compared in the methods that have both. The methods disagree on it if two put it in opposite orders, each by more than any stated margin, and it's otherwise too close to tell if one is within that margin. Signs are counted likewise. A percentage is null where the mean size is within the margin. Agreement between methods doesn't show that they're right.", "quantities": [{"quantity": "the formation energy at the electrode's Fermi level, with atoms from their elements, in eV", "methods_and_checks": ["Plane-wave PAW DFT, with waves that fade out about a cutoff of 510 eV and end at 561, a shifted 2×2×1 k-mesh and 0.2 eV of Gaussian smearing, extrapolated to none. The meta-GGA r²SCAN relaxed all the atoms, and so did the screened hybrid HSE06 for a defect that was put over 3.5 Å into the oxide. The other values, with the meta-GGA LAK's and the GGA PBEsol's, are single points on r²SCAN's structures. Each functional's last run had a search for lower electronic states, and a free spin unless a note says otherwise. A hybrid gives the oxide the widest gap of these, and is the least suited to the metal. Against 10 measured barriers for electrons, in stacks with stoichiometric interfaces, HSE06 was 1.34 eV off on average (42% of their size), mostly too low. That failed our check, as it did no better between like cases than predicting no change. Against 8 measured barriers for electrons, in stacks with oxidised interfaces, HSE06 was 0.80 eV off on average (25% of their size), mostly too low. That failed our check, as it did no better between like cases than predicting no change. A defect's shift of the barrier had the measured sign in 9 of 9 cases in HSE06, as a median over sites, though 7 of those medians were under 0.1 eV. No formation energy or size of a shift was checked. The cell is neutral, so any charge on the defect comes from the electrodes, whose Fermi level sets it. Every value is for this cell's 6.3 × 10¹³ defects per cm², with no correction to a lone defect. Inside the oxide that density favours smaller charges, lowers a positive defect's levels and raises a negative one's. No value has vibrations or temperature."], "members": [{"member": "3.1 Å from the electrode's outer plane at interface 1, in the monoclinic HfO₂, where Hf163 had six O", "note": "In PBEsol the oxide's inner atoms hold a little charge at the Fermi level, in the tails of the electrode's states or in states of their own.", "LAK": 1.0, "r²SCAN": 1.09, "PBEsol": 1.19}, {"member": "7.5 Å from the electrode's outer plane at interface 2, in the monoclinic HfO₂, where Hf271 had seven O", "LAK": 1.68, "r²SCAN": 1.76}], "agreement": {"margin": 0.05, "all methods": {"on_each_member's_sign": {"agree": 2, "disagree": 0}, "on_each_pair's_order": {"agree": 1, "disagree": 0}}, "r²SCAN against LAK": {"on_each_member's_sign": {"agree": 2, "disagree": 0}, "on_each_pair's_order": {"agree": 1, "disagree": 0}, "mean_difference": 0.085, "mean_absolute_difference_as_percent_of_the_mean_size": 6.3, "mean_absolute_difference_in_changes_between_members_as_percent_of_their_mean_size": 1.5}}}]}